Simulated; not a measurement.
{"formula": "HgGeWO6", "space_group": "P312", "property": "spin–orbit splittings at the band edges", "method": {"name": "r²SCAN with spin–orbit coupling", "program": "dft", "known_error": "In our tests on 11 semiconductors with no atom heavier than tellurium, r²SCAN's split-off energies were typically 5% under the measured ones (in Carrier and Wei, arXiv:cond-mat/0403409), while its gaps are usually too narrow, and its spin splittings have had only one test against measurement (Sakano et al., arXiv:1205.3005)."}, "notes": ["The bands, and so the gap, were made self-consistent with spin–orbit coupling, with no atom moved.", "The ground state's gap with the coupling is from another run, whose band edges were sought in another way.", "Coordinates of k are in the reciprocal axes of the conventional cell.", "The remaining notes are on the crystal's structure and ground state.", "The gap in r²SCAN is typically 20 to 30% too narrow, by our tests."], "values": {"r²SCAN_gap_without_the_coupling_eV": 2.08, "r²SCAN_gap_with_the_coupling_eV": 1.98, "valence_top_at": "near k = (0.33, 0.33, 0.17)", "conduction_bottom_at": "near k = (0.67, −0.33, 0.29)", "valence_spin_splitting_meV": 24, "conduction_spin_splitting_meV": 180}, "structure": {"cell": {"a": 5.095, "c": 4.909}, "sites": [["Hg", "1a", 0, 0, 0], ["Ge", "1d", "1/3", "2/3", 0.5], ["W", "1f", "2/3", "1/3", 0.5], ["O", "6l", 0.004, 0.3807, 0.2872]], "relaxed_in": "r²SCAN", "starting_structure": "a calculated one from the Alexandria database"}, "ground_state": {"method": "r²SCAN", "program": "dft", "energy_above_hull_meV_per_atom": 100, "magnetic_order": "none"}, "notes_on_the_results": {"notes": ["Without the coupling, neither edge is a threefold level that lies clear of the other bands, so no split-off energy is given.", "Spins at the valence edge: the band's two branches lie 24 meV apart, with their spins along [0 0 1]. The edge is a valley away from the k-points at which time reversal makes them meet, so it has no linear coefficient. Of such points the band comes nearest to the edge at M, 145 meV lower, near which its branches part by 2αk, with α of 0.17 eV Å along [0 1 −3] and next to nothing across it.", "Spins at the conduction edge: the band's two branches lie 177 meV apart, with their spins along [0 0 1]. The edge is a valley away from the k-points at which time reversal makes them meet, so it has no linear coefficient. Of such points the band comes nearest to the edge at Γ, 29 meV higher, near which its branches part by 2αk, with α of 0.08 eV Å across [0 0 1] and next to nothing along it."]}, "run_times": {"this_property": ["r²SCAN+SOC single point with band energies (9 atoms, 96 k-points, with a search for the band edges over many further k-points): 28 s on 16 vCPUs (Intel Xeon)."]}}